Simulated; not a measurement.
{"formula": "Mg2Ag5Al", "space_group": "Pbam", "property": "optical response and colour of a metal", "method": {"name": "r²SCAN", "program": "dft", "known_error": "In our tests on 21 metals, its reflectance near 633 nm missed the measured one by 4 percentage points in the median, but by 19 to 28 in copper, TiN and AuAl₂, and in an earlier test by 38 in VN."}, "notes": ["The spectrum is that of independent particles, without local fields or spin–orbit coupling. The free electrons' damping isn't calculated, but taken as 0.1 eV. The transitions between bands are smeared by 0.1 eV, and their lifetimes, which would smooth peaks and dips, are left out.", "A reflectance is a flat surface's at normal incidence, and the colour is that of its mirror reflection in daylight. They and ε are means over polarisations. The film is free-standing and has that mean ε, and the sunlight is AM1.5G. The sphere is far smaller than the wavelength, and a value for a range is a mean over photon energy.", "r²SCAN puts the filled d bands of Ag too high, so any transitions from them begin too low, in a true metal by some tenths of an eV.", "The lowest plasmon is taken as the first energy at which ε₁ rises through zero with an ε₂ under 2, or under 5 if that zero is sharp. The strongest peak of energy loss can lie far higher. Over 8 eV ε₁ often grazes zero, so the plasmon can be many eV wide, and another zero could have counted. Its energy hasn't been tested against measurement."], "structure": {"cell": {"a": 5.657, "b": 11.169, "c": 4.35}, "sites": [["Mg", "4g", 0.186, 0.1346, 0], ["Ag", "2b", 0, 0, 0.5], ["Ag", "4g", 0.1879, 0.3893, 0], ["Ag", "4h", 0.073, 0.7441, 0.5], ["Al", "2d", 0, 0.5, 0.5]], "relaxed_in": "r²SCAN", "starting_structure": "a calculated one from the Alexandria database"}, "values": {"unscreened_plasma_energy_of_free_electrons_eV": 7.39, "least_unscreened_plasma_energy_over_polarisations_eV": 7.04, "polarisation_of_plasmon_and_onset": "none, as they are those of the mean ε", "lowest_plasmon_eV": 8.29, "interband_onset_eV": null, "reflectance_percent": {"450 nm": 70, "550 nm": 72, "633 nm": 71, "650 nm": 71}, "permittivity_at_633_nm": {"ε1": -15, "ε2": 17}, "interband_ε2": {"0.5 eV": 57, "0.75 eV": 30, "1 eV": 15, "1.25 eV": 12, "1.5 eV": 16, "2 eV": 16, "3 eV": 7.5, "5 eV": 2.7}, "plasmonic_quality_−ε1/ε2_at_633_nm": 0.86, "colour_CIELAB": {"L*": 88, "a*": -1, "b*": 2, "C*": 2}, "sunlight_absorbed_by_an_opaque_piece_percent": 21, "daylight_through_a_10_nm_film_percent": 25, "width_of_hyperbolic_range_eV": 0.0, "absorption_of_a_small_sphere_in_water_um2_per_um3": {"400 to 700 nm": 16, "700 to 1350 nm": 3.2}, "mean_interband_ε2_from_800_to_2500_nm": 22}, "ground_state": {"method": "r²SCAN", "program": "dft", "energy_above_hull_meV_per_atom": 10, "magnetic_order": "none"}, "notes_on_the_results": {"notes": ["The free electrons' plasma energy is 7.39 eV (7.0 along a, 7.3 along b and 7.8 along c). With the transitions between bands, the lowest plasmon lies at 8.29 eV, where the mean ε₁ rises through zero and ε₂, with the free electrons' part, is 1.7.", "Up to 8 eV, the mean ε₂ of the transitions between bands has a local peak of 17 at 1.8 eV. It is already over 1 at 0.3 eV, the lowest energy that is looked at, so no onset is given. A clear window, in which it stays under 1 just above the plasmon, is looked for only where the plasmon lies under 5 eV.", "At 633 nm, depending on the polarisation, it reflects 74% along a, 66% along b and 72% along c, a contrast of 8 points.", "Between 0.5 and 5 eV, a small sphere of it in water absorbs with its most prominent peak at 4.37 eV, where its cross-section for each volume is 161 μm² per μm³ and ε is −3.3 + 2.6i for the polarisation that absorbs most. The sphere's plasmon needs ε₁ near −3.5 and a small ε₂."]}, "run_times": {"this_property": ["r²SCAN single point with independent-particle optics (16 atoms, 216 k-points, 204 bands, k·p interpolation between the k-points): 3.9 min on 4 vCPUs (AMD EPYC)."]}}